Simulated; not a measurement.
{"formula": "CaIrZnSn", "space_group": "Cmc2_1", "property": "relaxed structure and formation energy", "method": {"name": "r²SCAN", "program": "our DFT code", "known_error": "On alloys and other crystals with few anions or none in our tests, it missed measured formation enthalpies by 0.05 eV per atom and volumes by 1.5% on average. Its competing phases and elements may have used any of our builds. Put on one zero, their energies agreed within 0.13 meV per atom in nine of ten, but about one magnetic run in fifty ended in another state."}, "notes": ["A learned potential took the relaxation's first steps, and DFT finished it. No distortion of lower symmetry was looked for, except any that an order of spins or orbitals brings, so the crystal may be unstable against one.", "The values with spin–orbit coupling rest on a further run, with no atom moved. All the others leave it out. In our tests on six compounds, our DFT code and VASP differed by 0.01 eV per atom on average in the coupling's effect on the formation energy.", "The hull is built from a list of measured and predicted phases of these elements, in the same method. Most of those were relaxed by a learned potential and then loosely by DFT, which in a few left the potential's cell as it was.", "In our tests the cohesive energies of 22 transition metals missed by 0.4 eV per atom on average, and a compound carries its elements' errors in proportion.", "The states at the Fermi level are averaged over about 0.1 eV.", "The formation energy is relative to fcc Ca, fcc Ir, hcp Zn and grey Sn.", "Our list of phases has no other structure of this formula, so none was compared.", "r²SCAN puts grey tin, the reference for Sn, about 0.1 eV per atom too far below white tin, the metal (against the real difference in Mehl et al., arXiv:2010.07168). So a metal's formation energy can be about 0.1 eV too high for each Sn atom, as our fit to measured intermetallics also finds, with a wide scatter. That changes its energy above the hull only where elemental Sn is a competing phase."], "structure": {"cell": {"a": 4.32, "b": 10.363, "c": 7.308}, "sites": [["Ca", "4a", 0, 0.0699, 0], ["Ir", "4a", 0, 0.2124, 0.4893], ["Zn", "4a", 0, 0.3436, 0.796], ["Sn", "4a", 0, 0.3585, 0.1872]], "relaxed_in": "r²SCAN", "before_relaxation": {"source": "a calculated one from the Open Quantum Materials Database", "space_group": "Cmc2_1", "cell": {"a": 4.314, "b": 10.345, "c": 7.467}, "sites": [["Ca", "4a", 0, 0.0692, 0], ["Ir", "4a", 0, 0.2139, 0.4946], ["Zn", "4a", 0, 0.3493, 0.7984], ["Sn", "4a", 0, 0.357, 0.1918]]}}, "values": {"formation_energy_eV_per_atom": -0.528, "energy_above_hull_meV_per_atom": 23, "cohesive_energy_eV_per_atom": 4.01, "band_gap_eV": 0.0, "states_at_fermi_level_per_eV_per_atom": 0.42, "unenhanced_sommerfeld_coefficient_mJ_per_K2_per_mol_of_atoms": 0.98, "density_g_per_cm3": 8.45, "volume_Å3_per_atom": 20.45, "magnetic_order": "none", "formation_energy_with_spin_orbit_eV_per_atom": -0.517, "band_gap_with_spin_orbit_eV": 0.0, "states_at_fermi_level_with_spin_orbit_per_eV_per_atom": 0.44, "dimensions_of_bonding": 3, "is_polar": true, "nearest_neighbours_Å": {"Ir–Zn": 2.62, "Ir–Sn": 2.68, "Ca–Ir": 2.93}, "neighbours": {"Ca": "3 Ir (1 at 2.93 and 2 at 3.12 Å), 5 Zn (2 at 3.19, 1 at 3.20 and 2 at 3.52 Å) and 5 Sn (2 at 3.23, 1 at 3.29 and 2 at 3.37 Å)", "Ir": "3 Zn (1 at 2.62 and 2 at 2.65 Å), 3 Sn (1 at 2.68 and 2 at 2.70 Å) and 3 Ca (1 at 2.93 and 2 at 3.12 Å)", "Zn": "3 Ir (1 at 2.62 and 2 at 2.65 Å), 4 Sn (1 at 2.86, 2 at 3.11 and 1 at 3.19 Å) and 5 Ca (2 at 3.19, 1 at 3.20 and 2 at 3.52 Å)", "Sn": "3 Ir (1 at 2.68 and 2 at 2.70 Å), 4 Zn (1 at 2.86, 2 at 3.11 and 1 at 3.19 Å) and 5 Ca (2 at 3.23, 1 at 3.29 and 2 at 3.37 Å)"}, "shortest_distances_of_other_pairs_Å": {"Ca–Ca": 3.93}, "lowest_mixture_of_other_formulas": [{"formula": "CaIr2Zn3", "space_group": "P6/mmm", "share_of_atoms": 0.45, "formation_energy_eV_per_atom": -0.429, "structure_is_by_analogy": true}, {"formula": "CaIrSn2", "space_group": "Cmcm", "share_of_atoms": 0.3, "formation_energy_eV_per_atom": -0.629, "structure_is_from": "the Materials Project"}, {"formula": "Ca3IrSn3", "space_group": "C2/m", "share_of_atoms": 0.175, "formation_energy_eV_per_atom": -0.712, "structure_is_from": "Alexandria"}, {"formula": "CaZnSn", "space_group": "P6_3mc", "share_of_atoms": 0.075, "formation_energy_eV_per_atom": -0.59, "structure_is_from": "the Materials Project"}], "energy_above_that_mixture_meV_per_atom": 23}, "notes_on_the_results": {"notes": ["No lower state came from starting with parallel or opposed spins."]}, "run_times": {"relaxation_and_ground_state": ["The learned potential PET-MAD, first guess at the structure, which DFT may not use (8 atoms): 18 s on 4 vCPUs (AMD EPYC).", "Our DFT code, r²SCAN single point, 7 runs (8 atoms): from 11 s (300 k-points, light settings) to 29 s (240 k-points, spin-polarised, light settings) on 4 vCPUs (AMD EPYC), summing to 2.3 min.", "Our DFT code, r²SCAN single point, 5 runs (spin-polarised, light settings): from 10 s (8 atoms, 240 k-points) to 30 s (16 atoms, 150 k-points) on 16 vCPUs (AMD EPYC), summing to 98 s.", "Our DFT code, r²SCAN relaxation (8 atoms, 240 k-points, 6 steps): 17 s on 16 vCPUs (AMD EPYC).", "Our DFT code, r²SCAN single point with band energies (8 atoms, 288 k-points, bands at 244 k-points): 19 s on 16 vCPUs (AMD EPYC).", "Our DFT code, r²SCAN single point with density of states (8 atoms, 108 k-points, 864-point k-mesh for the density of states): 36 s on 4 vCPUs (AMD EPYC).", "Our DFT code, r²SCAN+SOC single point with density of states (8 atoms, 108 k-points, 864-point k-mesh for the density of states): 42 s on 16 vCPUs (AMD EPYC).", "Together these used 60 vCPU-minutes."]}}